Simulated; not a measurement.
{"what": "Modifying a surface, as before an etch: N replaced by 3 Cl, on bare β-Si₃N₄(10-10)", "coverage": "6 exchanges in the cell, which is 4.5 per nm², or 1 for each (1×1) cell of the unreconstructed face", "series": "The coverage changes, through 1, 2, 3, 4 and 6 in the cell.", "method": "Plane-wave PAW DFT in our DFT code, with a smooth cutoff centred on 570 eV, a Γ-centred 2×2 mesh, a dipole correction, and Gaussian smearing of 0.02 eV, extrapolated to zero. Slabs and gases were relaxed in r²SCAN+rVV10. RPBE, rev-vdW-DF2 and HSE06 are single points on the r²SCAN+rVV10 structures and lattice, and of those only rev-vdW-DF2 has dispersion. The cell keeps the untreated lattice, so a modified layer can be strained. Energies have no zero-point, thermal or spin–orbit terms, and none is a barrier. Each slab's energy had a search for lower electronic states, spin-polarised ones included (a lighter one in HSE06). Each gas is the lowest of a few shapes, in each functional's own lowest spin, which needn't be the measured ground state.", "starting_surface": "H₁₂N₄₈Si₃₆, over 132.4 Å². The slab was cut from the bulk crystal, with six planes of Si. Its lowest layers are held at the bulk's places, and their cut bonds are capped with H. Its top was annealed with the learned potential PET-MAD-S 1.6, and r²SCAN+rVV10 then chose among several forms. This is the cleaved face, on which half of the threefold Si atoms have sunk towards a fourth N. It has states in the gap.", "search": "Basin hopping with short anneals, on the learned potentials PET-MAD-XS and PET-MAD-S (1.6), which have no spin, tried 32,636 structures, with the added atoms on the surface, in its bonds and beneath it. From the lowest, 200 more were tried on another learned potential. The lowest structures at a neighbouring coverage (after a further search) and with other added elements were also tried here, first on a learned potential. The surface's own atoms could move, but none was added or lost beyond the exchange, which fixes only the net composition. A structure didn't count if a molecule had come off, if two like added atoms had bonded, if one lay among the held atoms, or if it stood over 6 Å above the starting top. DFT calculated 20 of them and relaxed 10, with PET-MAD-S choosing the optimiser's steps. The lowest in this cell needn't be the real surface's form, nor one that it can reach.", "known_errors": "This surface's values haven't been checked against measurements. On elemental metals, r²SCAN+rVV10 overbound 14 measured adatoms by a mean 12% of their bonds (0.41 eV), and RPBE erred by 5%. Against nine measured enthalpies of reactions among main-group gases, the bare electronic energies were off by a mean 2% (0.16 eV) in r²SCAN+rVV10, 8% in RPBE, 5% in rev-vdW-DF2 and 2% in HSE06. Against four of tungsten's fluorides, which also lack spin–orbit coupling, r²SCAN+rVV10 overbound by a mean 7% (0.9 eV). Removal energies haven't been checked against measurements, and aren't etch rates. They can jump by several eV between coverages, with how well the hole heals. Of about 1,600 whose remaining atoms another calculation also reached, a fifth were over 10% lower with the rest in its lowest known form. RPBE's removal energies can be far below the others'. In one test each on Si, TiN and HfO₂, relaxing the slabs in RPBE at its own volume raised them by 1, 5 and 19% (up to 0.65 eV), which closed under a fifth of that difference. A second search, twice as hard and from another seed, ended over 0.05 eV a cell above or below the first in 3 of 78 plain overlayers, and in 33 of 76 rebuilt layers. Those 33 differed by a median 3% of the mean reaction energy (0.04 eV), and four by over 10%. On the same structures and one k-point, VASP differed from our DFT code by a mean 0.7% in both 173 reaction energies (0.01 eV) and 100 removal energies (0.03 eV). Lower structures can still have been missed. A rebuilt layer's shift of levels depends on the structure that its search ended in, which all the methods share. In 76 such layers a second search moved it by a mean 22% (0.24 eV) in r²SCAN+rVV10, and by up to 2 eV, with a change of sign. It moved 78 plain overlayers' shifts by a mean 4%, and seven of those by 0.05 to 0.5 eV.", "lowest_structure_in_r²SCAN+rVV10": "Back bonds broken in the cell, besides those of the atoms that were exchanged: 17. Added atoms that lie beneath a neighbour: 0. Atoms other than H, N, O, S and halogens that lie over 1.2 Å from the starting places that they best match: 12 Si (up to 5.6 Å; 11 lifted by over 1.5 Å, and at most 4.3). With so many moved, another matching of the atoms could give far fewer broken and new bonds. New bonds among the surface's own atoms: 18 Si–N.", "reaction_energies_eV (negative is downhill)": [{"reaction": "N(surface) + 3 HCl(g) → 3 Cl(surface) + NH₃(g)", "mean_from_the_starting_surface": {"r²SCAN+rVV10": -4.1, "RPBE": -3.63, "rev-vdW-DF2": -3.85, "HSE06": -3.92}, "methods_on_its_sign": "they agree", "mean_from_4_to_6_in_the_cell": {"r²SCAN+rVV10": -4.33, "RPBE": -3.13, "rev-vdW-DF2": -3.96, "HSE06": -3.8}}, {"reaction": "N(surface) + 3/2 Cl₂(g) → 3 Cl(surface) + 1/2 N₂(g)", "mean_from_the_starting_surface": {"r²SCAN+rVV10": -5.98, "RPBE": -5.54, "rev-vdW-DF2": -5.59, "HSE06": -5.75}, "methods_on_its_sign": "they agree"}], "taking_off_an_atom": {"about": "The energy to take one atom of the surface into the gas, alone or with ligands from within 5 Å. PET-MAD-S ranked up to 12 unlike atoms that have enough within that reach, mostly with only their own and the nearest others, and DFT relaxed what the easiest of those left behind. That had no further search, so each value is an upper bound on its reaction's energy in this cell. A lone atom was taken from a modified site. Bonds and moves are net changes, since a like atom can drop into the hole. Only these products were tried.", "from_this_surface": [{"leaves_as": "SiCl₄(g)", "its_unpaired_electrons_in_r²SCAN+rVV10": 0, "energy_eV": {"r²SCAN+rVV10": 5.25, "RPBE": 2.97, "rev-vdW-DF2": 4.85, "HSE06": 4.32}, "methods_on_the_sign": "they agree", "bonds_cut": {"Si–N": 2, "Si–Cl": 2}, "its_ligands": "It had 2 of its 4 ligands, and took 2 from other atoms.", "atoms_tried": 4, "largest_move_of_the_rest_Å": 2.07}]}, "the_modified_layer": {"about": "All in r²SCAN+rVV10, as means over each group. For the surface's own atoms, two numbers are the values before and after the modification. Bonds are judged by distance. A back bond joins two of the starting surface's atoms, other than H and terminal groups, and counts as broken once it's 25% longer or another atom has gone into it. ICOHP (more negative for a stronger covalent bond, and not a bond energy) and the bond order ICOBI come from our DFT code's own, still provisional projection, and compare only between bonds of the same elements. Bader's charges are left out where their basins are in doubt. Löwdin's depend on the projection, and show only trends.", "added_atoms": [{"atoms": "18 Cl, bonded to 1 Si", "height_over_those_Å": 0.69, "Bader_charge_e": -0.77, "Löwdin_charge_e": -0.21, "Cl–Si": {"length_Å": 2.034, "ICOHP_eV": -7.78, "ICOBI": 0.89}}], "lowest_and_highest_added_atom_over_the_starting_top_Å": [0.44, 5.23], "mean_distance_to_the_nearest_like_added_atom_Å": {"Cl": 3.35}, "the_surface's_atoms": [{"atoms": "1 Si, bonded to 1 Cl of the added atoms", "rise_Å": 1.09, "Bader_charge_e": [3.12, 3.17], "change_of_Löwdin_charge_e": -0.13, "back_bonds_an_atom": {"before": 3.0, "kept": 2.0, "lost_in_the_exchange": 1.0, "new": {"N": 1.0}}, "kept_back_bonds": {"to": "N", "length_Å": [1.65, 1.735], "ICOHP_eV": [-9.62, -8.03], "ICOBI": [0.996, 0.801]}}, {"atoms": "5 lifted Si, bonded to 1 Cl of the added atoms", "rise_Å": 1.61, "Bader_charge_e": [3.19, 3.17], "change_of_Löwdin_charge_e": -0.08, "back_bonds_an_atom": {"before": 4.0, "kept": 1.6, "broken": 1.0, "lost_in_the_exchange": 1.4, "new": {"N": 1.4}}, "kept_back_bonds": {"to": "N", "length_Å": [1.677, 1.737], "ICOHP_eV": [-9.19, -7.97], "ICOBI": [0.934, 0.797]}}, {"atoms": "6 lifted Si, bonded to 2 Cl of the added atoms", "rise_Å": 3.87, "Bader_charge_e": [3.14, 3.12], "change_of_Löwdin_charge_e": -0.2, "back_bonds_an_atom": {"before": 3.7, "kept": 1.3, "broken": 1.3, "lost_in_the_exchange": 1.0, "new": {"N": 0.7}}, "kept_back_bonds": {"to": "N", "length_Å": [1.699, 1.746], "ICOHP_eV": [-8.59, -7.65], "ICOBI": [0.858, 0.782]}}], "broken_back_bonds_in_the_cell": 17}, "levels_eV": {"about": "The edges are the highest filled and lowest empty levels on the mesh, from the vacuum over the top face. The whole slab's are often states of its untreated back, so the upper half's take only levels with a third or more of their weight above about the starting slab's middle, and can jump by 1 eV or more as a level crosses that share. They are a thin slab's, which may be surface states, and aren't the bulk's ionisation energy or electron affinity.", "edges": {"r²SCAN+rVV10": {"before": {"whole_slab": [-5.14, -3.24], "upper_half": [-5.14, -3.24]}, "after": {"whole_slab": [-6.76, -2.67], "upper_half": [-7.27, -2.41]}}, "HSE06": {"before": {"whole_slab": [-5.7, -2.94], "upper_half": [-5.7, -2.94]}, "after": {"whole_slab": [-7.44, -2.48], "upper_half": [-7.96, -2.23]}}}, "rise_of_the_vacuum_level_over_the_held_atoms'_potential": {"r²SCAN+rVV10": 0.11, "RPBE": 0.14, "rev-vdW-DF2": 0.07, "HSE06": 0.12}}, "other_structures": {"others_that_r²SCAN+rVV10_relaxed_to_within_0.01_to_0.2_eV_a_cell": 3}, "structure": {"about": "Relaxed in r²SCAN+rVV10, in Cartesian Å, and without its 36 deepest atoms.", "cell": [[11.558, 0.0, 0.0], [-1.572, 11.451, 0.0], [0.0, 0.0, 26.0]], "added": ["Cl 1.90 3.20 13.61", "Cl 4.65 10.88 13.61", "Cl 8.76 6.70 13.58", "Cl 5.11 2.51 13.34", "Cl 0.64 6.52 13.21", "Cl 8.12 10.08 13.21", "Cl 10.27 3.83 12.98", "Cl 5.71 7.81 12.98", "Cl 2.97 0.06 12.44", "Cl 8.28 1.47 12.04", "Cl 3.64 5.51 12.04", "Cl 7.29 5.02 11.12", "Cl 10.75 2.30 9.62", "Cl 4.13 8.08 9.62", "Cl 0.56 7.90 9.40", "Cl 9.49 10.19 9.39", "Cl 7.19 2.30 8.82", "Cl 4.61 4.54 8.82"], "others": ["Si -0.26 5.23 11.93", "Si 6.96 9.02 11.93", "Si 4.24 1.51 11.80", "Si 2.42 3.92 11.79", "Si 6.87 0.04 11.79", "Si 8.59 6.51 11.57", "N 0.97 4.43 10.97", "N 6.00 10.12 10.97", "N 10.16 6.09 10.94", "N 7.97 8.01 10.94", "N 3.30 2.69 10.91", "N 5.53 0.74 10.91", "Si 0.51 3.85 9.40", "Si 5.49 9.59 9.40", "Si 10.61 6.52 9.33", "Si 8.33 8.51 9.33", "Si 3.46 2.90 9.21", "Si 5.72 0.93 9.21", "N 9.19 7.19 8.54", "N 6.86 8.96 8.53", "N -0.30 5.13 8.53", "N 1.90 3.26 8.53", "N 4.71 10.89 8.53", "N 4.21 1.48 8.52", "Si 8.95 6.93 6.84", "Si 3.96 1.20 6.83", "Si -0.43 5.00 6.83", "Si 6.75 8.82 6.83", "Si 1.75 3.10 6.82", "Si 4.56 10.73 6.82", "N 2.92 11.06 6.35", "N 2.31 1.51 6.35", "N 9.48 5.34 6.35", "N 7.31 7.23 6.35", "N 5.10 9.14 6.34", "N 0.11 3.41 6.34", "N 0.57 6.18 5.95", "N 7.75 10.00 5.95", "N 2.75 4.27 5.94", "N 7.13 0.45 5.94", "N 9.95 8.10 5.94", "N 4.95 2.37 5.93", "Si 6.14 1.52 5.00", "Si 6.75 11.06 5.00", "Si 3.95 3.42 5.00", "Si 8.94 9.15 5.00", "Si -0.43 7.24 5.00", "Si 1.76 5.33 5.00", "Si 2.61 10.73 4.63", "Si 4.80 8.82 4.63", "Si 2.00 1.19 4.63", "Si 6.99 6.91 4.63", "Si 9.18 5.00 4.63", "Si -0.19 3.10 4.63"]}, "beyond_DFT": {"method": "The RPA is exact exchange and the random-phase approximation's correlation on PBEsol's orbitals, in our DFT code, as single points without spin on the r²SCAN+rVV10 structures, and rSE adds renormalised single excitations. The slabs have one shifted k-point, or 2×2 where that needed a large correction, and 10 Å or more of vacuum, and the response a cutoff of 200 eV, with our DFT code's own corrections for the mesh and that cutoff. A 2×2 mesh moved three such energies by at most 2%, and six with large corrections by 1 to 22% (about 0.02 eV at most). 400 eV moved three on Si(100) by about 1%. These values haven't been checked against measurements.", "k_mesh": "1×1", "reaction": "N(surface) + 3 HCl(g) → 3 Cl(surface) + NH₃(g)", "mean_from_the_starting_surface_eV": {"RPA": -3.83, "RPA+rSE": -3.84}}, "run_times": ["r²SCAN+rVV10 relaxation of the starting surface in our DFT code, with other functionals' single points (96 atoms): 328 s on 16 vCPUs (AMD EPYC).", "r²SCAN+rVV10 relaxations of a gas in our DFT code, with other functionals' single points, 5 runs (2 to 5 atoms): 56 to 291 s each on 8 vCPUs (AMD EPYC).", "relaxations with the treatment undone, on the learned potential PET-MAD-S (1.6): 135 s on 16 vCPUs (Intel Xeon).", "HSE06 single points in our DFT code, from r²SCAN+rVV10's states, 2 runs (96 to 108 atoms): 635 to 1,731 s each on 32 vCPUs (Intel Xeon).", "basin hopping on the learned potentials PET-MAD-XS and PET-MAD-S (1.6), 3 runs (108 atoms): 3,419 to 4,836 s each on 16 vCPUs (AMD EPYC).", "random changes to structures, with no calculation: 8 s on 4 vCPUs (AMD EPYC).", "relaxations with a learned potential, and not DFT, 3 runs (108 atoms): 1 to 21 s each on one shared H100.", "r²SCAN+rVV10 relaxations of a coverage's candidates in our DFT code, with other functionals' single points (108 atoms): 939 s on 16 vCPUs (AMD EPYC).", "r²SCAN+rVV10 relaxations of the surfaces that products leave behind, in our DFT code, with other functionals' single points (103 atoms): 588 s on 16 vCPUs (AMD EPYC).", "the RPA on PBEsol's orbitals, in our DFT code, 3 runs (2 to 108 atoms): 12 to 81 s each on one H100.", "the RPA on PBEsol's orbitals, in our DFT code (4 atoms): 11 s on one H200."]}